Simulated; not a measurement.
{"series": "Responses to fields and strains: Fluorite oxides with 2 Al on cation sites and 1 anion vacancy, in a cell of 32 formula units, as a (111) film at -2% strain", "what_changes": "the host", "about": "These values are gathered from the members' own records, and the series may have further members that aren't given here. A pair of members is compared in the methods that have both. The methods disagree on it if two put it in opposite orders, each by more than any stated margin, and it's otherwise too close to tell if one is within that margin. Signs are counted likewise. A percentage is null where the mean size is within the margin. Agreement between methods doesn't show that they're right.", "quantities": [{"quantity": "the polar phase's static permittivity normal to the film", "methods_and_checks": ["DFT, for one domain at 0 K, from structures that the learned potential PET-MAD proposed. Each functional has its own relaxations. Against measurements, the static permittivity of stress-free cells in r²SCAN+rVV10 had errors of −31 to +145% (8 values) in HfO2 and its alloys and −11 to +27% (6 values) in ZrO2 and its alloys."], "members": [{"member": "Hf0.5Zr0.5O2", "note": "In every method the polar cell lies 40 to 41% of the way from the pure phase to the tetragonal phase, so its piezoelectric constants can be far from an undistorted one's. The polar phase's ions don't respond linearly to fields of ±1 MV/cm in r²SCAN+rVV10, so its linear values may hold only for much smaller ones.", "r²SCAN+rVV10": 26.1, "r²SCAN": 26.6}, {"member": "HfO2", "note": "In every method the polar cell lies 34 to 39% of the way from the pure phase to the tetragonal phase, so its piezoelectric constants can be far from an undistorted one's.", "r²SCAN+rVV10": 23.7, "r²SCAN": 24.3, "PBEsol": 25.4, "LDA": 25.6}, {"member": "ZrO2", "note": "No value in r²SCAN+rVV10. It relaxed to a structure nearer to the tetragonal phase."}], "agreement": {"margin": 0.3, "all methods": {"on_each_member's_sign": {"agree": 2, "disagree": 0}, "on_each_pair's_order": {"agree": 1, "disagree": 0}}, "r²SCAN against r²SCAN+rVV10": {"on_each_member's_sign": {"agree": 2, "disagree": 0}, "on_each_pair's_order": {"agree": 1, "disagree": 0}, "mean_difference": 0.55, "mean_absolute_difference_as_percent_of_the_mean_size": 2.2, "mean_absolute_difference_in_changes_between_members_as_percent_of_their_mean_size": 4.2}}}, {"quantity": "the polar phase's e33, in C/m²", "methods_and_checks": ["DFT, for one domain at 0 K, from structures that the learned potential PET-MAD proposed. Each functional has its own relaxations. Signs are for an axis along the polarisation, as counted from the fluorite structure. This quantity wasn't checked against measurements in HfO2 or ZrO2."], "members": [{"member": "Hf0.5Zr0.5O2", "note": "In every method the polar cell lies 40 to 41% of the way from the pure phase to the tetragonal phase, so its piezoelectric constants can be far from an undistorted one's. The polar phase's ions don't respond linearly to fields of ±1 MV/cm in r²SCAN+rVV10, so its linear values may hold only for much smaller ones.", "r²SCAN+rVV10": -1.1, "r²SCAN": -0.96}, {"member": "HfO2", "note": "In every method the polar cell lies 34 to 39% of the way from the pure phase to the tetragonal phase, so its piezoelectric constants can be far from an undistorted one's.", "r²SCAN+rVV10": -1.18, "r²SCAN": -1.0, "PBEsol": -1.05, "LDA": -0.95}, {"member": "ZrO2", "note": "No value in r²SCAN+rVV10. It relaxed to a structure nearer to the tetragonal phase."}], "agreement": {"margin": 0.015, "all methods": {"on_each_member's_sign": {"agree": 2, "disagree": 0}, "on_each_pair's_order": {"agree": 1, "disagree": 0}}, "r²SCAN against r²SCAN+rVV10": {"on_each_member's_sign": {"agree": 2, "disagree": 0}, "on_each_pair's_order": {"agree": 1, "disagree": 0}, "mean_difference": 0.16, "mean_absolute_difference_as_percent_of_the_mean_size": 14.0, "mean_absolute_difference_in_changes_between_members_as_percent_of_their_mean_size": 50.0}}}, {"quantity": "the polar phase's d33 with its plane clamped, in pm/V", "methods_and_checks": ["DFT, for one domain at 0 K, from structures that the learned potential PET-MAD proposed. Each functional has its own relaxations. Signs are for an axis along the polarisation, as counted from the fluorite structure. This quantity wasn't checked against measurements in HfO2 or ZrO2."], "members": [{"member": "Hf0.5Zr0.5O2", "note": "In every method the polar cell lies 40 to 41% of the way from the pure phase to the tetragonal phase, so its piezoelectric constants can be far from an undistorted one's. The polar phase's ions don't respond linearly to fields of ±1 MV/cm in r²SCAN+rVV10, so its linear values may hold only for much smaller ones.", "r²SCAN+rVV10": -3.86, "r²SCAN": -6.0}, {"member": "HfO2", "note": "In every method the polar cell lies 34 to 39% of the way from the pure phase to the tetragonal phase, so its piezoelectric constants can be far from an undistorted one's. The polar phase's softest strain has a modulus of 88 GPa in r²SCAN+rVV10, 88 GPa in r²SCAN, 79 GPa in PBEsol and 48 GPa in LDA, so the constants d that involve it are uncertain.", "r²SCAN+rVV10": -4.03, "r²SCAN": -5.14, "PBEsol": -3.16, "LDA": 5.01}, {"member": "ZrO2", "note": "No value in r²SCAN+rVV10. It relaxed to a structure nearer to the tetragonal phase."}], "agreement": {"margin": 0.05, "all methods": {"on_each_member's_sign": {"agree": 1, "disagree": 1}, "on_each_pair's_order": {"agree": 0, "disagree": 1}}, "r²SCAN against r²SCAN+rVV10": {"on_each_member's_sign": {"agree": 2, "disagree": 0}, "on_each_pair's_order": {"agree": 0, "disagree": 1}, "mean_difference": -1.62, "mean_absolute_difference_as_percent_of_the_mean_size": 41.2, "mean_absolute_difference_in_changes_between_members_as_percent_of_their_mean_size": 605.9}}}, {"quantity": "the tetragonal phase's static permittivity normal to the film, with its fourfold axis at about 55° to the film's normal", "methods_and_checks": ["DFT, for one domain at 0 K, from structures that the learned potential PET-MAD proposed. Each functional has its own relaxations. Against measurements, the static permittivity of stress-free cells in r²SCAN+rVV10 had errors of −31 to +145% (8 values) in HfO2 and its alloys and −11 to +27% (6 values) in ZrO2 and its alloys."], "members": [{"member": "Hf0.5Zr0.5O2", "note": "In every method the tetragonal cell has distorted with the cell's own period, and only 27 to 46% of the Hf and Zr that could have eight bonds keep them. That can halve its permittivity.", "r²SCAN+rVV10": 25.2, "r²SCAN": 23.2, "PBEsol": 24.0, "LDA": 35.9}, {"member": "HfO2", "note": "In every method the tetragonal cell has distorted with the cell's own period, and only 27 to 34% of the Hf and Zr that could have eight bonds keep them. That can halve its permittivity.", "r²SCAN+rVV10": 26.4, "r²SCAN": 27.6, "PBEsol": 28.3, "LDA": 27.3}, {"member": "ZrO2", "note": "In r²SCAN the tetragonal cell has distorted with the cell's own period, and only 53% of the Hf and Zr that could have eight bonds keep them. That can halve its permittivity. The other methods are in a less distorted form.", "r²SCAN+rVV10": 64.9, "r²SCAN": 35.3, "PBEsol": 75.0, "LDA": 44.3}], "agreement": {"margin": 0.4, "all methods": {"on_each_member's_sign": {"agree": 3, "disagree": 0}, "on_each_pair's_order": {"agree": 2, "disagree": 1}}, "r²SCAN against r²SCAN+rVV10": {"on_each_member's_sign": {"agree": 3, "disagree": 0}, "on_each_pair's_order": {"agree": 3, "disagree": 0}, "mean_difference": -10.1, "mean_absolute_difference_as_percent_of_the_mean_size": 28.2, "mean_absolute_difference_in_changes_between_members_as_percent_of_their_mean_size": 77.6}, "PBEsol against r²SCAN+rVV10": {"on_each_member's_sign": {"agree": 3, "disagree": 0}, "on_each_pair's_order": {"agree": 3, "disagree": 0}, "mean_difference": 3.6, "mean_absolute_difference_as_percent_of_the_mean_size": 11.3, "mean_absolute_difference_in_changes_between_members_as_percent_of_their_mean_size": 28.5}, "LDA against r²SCAN+rVV10": {"on_each_member's_sign": {"agree": 3, "disagree": 0}, "on_each_pair's_order": {"agree": 2, "disagree": 1}, "mean_difference": -3.0, "mean_absolute_difference_as_percent_of_the_mean_size": 27.6, "mean_absolute_difference_in_changes_between_members_as_percent_of_their_mean_size": 78.8}}}, {"quantity": "the monoclinic phase's static permittivity normal to the film, with its long axis (when stress-free) at about 55° to the film's normal, its twofold axis at about 55° to the film's normal and the normal within its acute angle", "methods_and_checks": ["DFT, for one domain at 0 K, from structures that the learned potential PET-MAD proposed. Each functional has its own relaxations. Against measurements, the static permittivity of stress-free cells in r²SCAN+rVV10 had errors of −31 to +145% (8 values) in HfO2 and its alloys and −11 to +27% (6 values) in ZrO2 and its alloys."], "members": [{"member": "Hf0.5Zr0.5O2", "note": "In every method the monoclinic cell lies 34 to 39% of the way from the pure phase to the tetragonal phase, so its permittivity can be far from an undistorted one's.", "r²SCAN+rVV10": 19.5, "r²SCAN": 19.4, "PBEsol": 20.2}, {"member": "HfO2", "note": "In every method the monoclinic cell lies 25 to 33% of the way from the pure phase to the polar phase or the tetragonal phase, so its permittivity can be far from an undistorted one's.", "r²SCAN+rVV10": 18.6, "r²SCAN": 18.8, "PBEsol": 19.6, "LDA": 19.0}], "agreement": {"margin": 0.2, "all methods": {"on_each_member's_sign": {"agree": 2, "disagree": 0}, "on_each_pair's_order": {"agree": 1, "disagree": 0}}, "r²SCAN against r²SCAN+rVV10": {"on_each_member's_sign": {"agree": 2, "disagree": 0}, "on_each_pair's_order": {"agree": 1, "disagree": 0}, "mean_difference": 0.05, "mean_absolute_difference_as_percent_of_the_mean_size": 0.8, "mean_absolute_difference_in_changes_between_members_as_percent_of_their_mean_size": 33.3}, "PBEsol against r²SCAN+rVV10": {"on_each_member's_sign": {"agree": 2, "disagree": 0}, "on_each_pair's_order": {"agree": 1, "disagree": 0}, "mean_difference": 0.85, "mean_absolute_difference_as_percent_of_the_mean_size": 4.5, "mean_absolute_difference_in_changes_between_members_as_percent_of_their_mean_size": 33.3}}}]}